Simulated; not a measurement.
{"property": "hyperfine couplings of a paramagnetic defect, as ESR and ENDOR would see them", "host": "monoclinic HfO₂", "formula": "HfO2", "defect": "N on a site of O next to Y on a site of Hf", "symbol": "N_O–Y_Hf", "charge": -1, "spin_S": "1/2", "lies_on": "site 1 of O's 2 kinds (4 Hf at a mean 2.20 Å in the crystal)", "method": "Every coupling is calculated by DFT, and not measured, in the plane-wave PAW program VASP 6.6.1 (a patched build), with the tensors as in Szász, Hornos, Marsman and Gali (Phys. Rev. B 88, 075202). Each is under its method's name: the screened hybrid HSE06; DD-PBE0, an unscreened hybrid with a share of 1/ε∞ = 0.22 of exact exchange (with ε∞ from r²SCAN in our DFT code); the meta-GGA r²SCAN; or the GGA PBEsol. With less exact exchange a trapped carrier tends to spread further. The cell has 144 sites, on r²SCAN's lattice from our DFT code, with the Γ point alone, a cutoff of 400 eV and the PAW files Hf_sv, N, O and Y_sv. The starting structure and the spin came from an earlier search over sites, shapes and spins, in r²SCAN and HSE06 in our DFT code. HSE06 relaxed it at that spin, aiming at forces under 0.05 eV/Å. Each method was then made self-consistent at that one structure and spin, from HSE06's orbitals. The contact term includes VASP's perturbative term for the core's polarisation at N and O, which VASP finds with a GGA's potential in every method. It leaves out the frozen core's polarisation at Hf and Y. No quadrupole coupling is given for Hf, as the field gradient there depends too much on the PAW file or on spin–orbit coupling. The calculation is scalar-relativistic, with no spin–orbit coupling, and so has no g shift and no orbital term. It has no vibrations either. Nuclear spins, moments and abundances are from EasySpin's table, after Stone (IAEA INDC(NDS)-0658 and 0650).", "lab_check": "For nuclei other than transition-metal guests' own, the method passed its check against 73 measured couplings of 45 centres: HSE06's median error in a coupling's size was 7%, with 65 within 30%. DD-PBE0's was 7%, r²SCAN's 10% and PBEsol's 19%. HSE06's median error in 16 measured quadrupole couplings' sizes was 8%, and 58 of 71 centres had the point group of their source's model. Signs weren't checked, and many of the measured values were read from abstracts or from others' tables. Another 8 measured centres have no finished calculation.", "known_error": "In tests in HSE06 on a few centres, the largest coupling of the atom with the most spin changed by up to 7% in a cell twice as large (5 centres, in SiC, AlN, Si₃N₄ and HfO₂), by up to 3% with a higher cutoff and finer grids (9 centres), and by under 1% when relaxed further (10). In the first two of those tests, weaker couplings changed by up to 11% and 6%. All of those were at the Γ point. For five more centres in smaller cells of InGaZnO₄, In₂O₃ and ZnO, three of them at a mean-value point, the higher cutoff and finer grids changed none by over 4%. In narrower gaps the spin reaches further, and the errors are larger: for Se⁺ in Si, in PBEsol, 512 sites on a mesh changed the nearest Si's coupling by about 20%, and a weaker one by over a factor of two. Each PAW file was tested on a few small radicals or free ions, against all-electron X2C in PySCF in the same functional, with the coupling's operator by our own code. Each isotope below has VASP's error in a for the worst test with s-like spin, and for the worst with pure p or d spin, whose a comes from polarisation alone, where there was such a test. Those errors are percentages of the all-electron HSE06 value, and a positive one lies on the side away from zero. With p or d spin, much of r²SCAN's and PBEsol's difference from HSE06 in a is this error in the core's treatment, so b and the atoms' spins compare the functionals more fairly. The field gradients weren't tested in that way. Quadrupole couplings of B, Zn, Ga, Ge and In may be somewhat off. Searching 61 defects again, with three times the random moves, found a lower state at 7 of their 183 stable charges (4%).", "definitions": "Couplings are for H = S·A·I, with the state's whole spin S, and include the sign of the isotope's magnetic moment. The isotropic part a is the contact term. The axial part b is half of the dipolar principal value of largest size, so an axial tensor has a + 2b along its axis and a − b across it. At g = 2, 28.0 MHz splits a line by 1 mT. Vzz is the electric field gradient's principal value of largest size, and η is |Vxx − Vyy|/|Vzz|. In the methods other than HSE06, b and Vzz are from the principal values whose axes lie nearest to HSE06's. An atom's spin is the net spin, in electrons, of all the space that is nearer to it than to any other atom, so a vacancy's is shared among its neighbours. The parts by angular momentum are those within its PAW sphere, which misses much of a diffuse orbital and can take in some of a neighbour's. Places are in Å from the defect's middle. They and the axes are in the Cartesian frame of the primitive cell below. A small v is a vacancy.", "notes": ["In the search this charge was never the lowest, at any Fermi level in the gap, so it would be seen only out of equilibrium, as after light or irradiation."], "structure_in_HSE06": {"in_words": "One N lies on a 4-fold site of O, with 3 Hf at 2.15 to 2.22 Å, 1 Y at 2.45 Å and 5 O at 2.60 to 2.79 Å. One Y lies on a 7-fold site of Hf, with 6 O at 2.14 to 2.32 Å and 1 N at 2.45 Å. Those two atoms are 2.45 Å apart.", "atoms_as_element_x_y_z_spin": ["N 0.63 -0.58 0.87 0.82", "Y -0.63 0.58 -0.87 0.03", "O -2.46 1.66 -1.20 0.01", "Hf 1.19 1.02 2.20 0.00", "O -1.80 -1.07 -0.11 0.02", "Hf -1.07 -1.64 1.76 -0.01", "Hf 1.60 -2.06 -0.46 -0.01", "O 0.10 2.08 0.62 0.02", "O -1.39 -0.14 -2.87 0.00", "O 1.02 -0.64 -1.91 0.02", "O 0.55 2.16 -2.10 0.00", "O 0.08 -0.59 3.41 0.03", "O 0.04 -3.23 0.55 0.00", "O 2.34 -2.71 1.45 0.03", "O 2.91 -0.11 2.46 0.01", "O 3.37 -1.02 -0.19 0.00"]}, "spin_on_all_atoms_by_element": {"HSE06": {"Hf": -0.01, "N": 0.82, "O": 0.16, "Y": 0.03}, "DD-PBE0": {"Hf": -0.01, "N": 0.81, "O": 0.17, "Y": 0.03}, "r²SCAN": {"Hf": -0.01, "N": 0.79, "O": 0.19, "Y": 0.03}, "PBEsol": {"Hf": 0.0, "N": 0.71, "O": 0.26, "Y": 0.03}}, "isotopes": {"¹⁴N": {"I": "1", "γ/2π_MHz/T": 3.078, "Q_barn": 0.02044, "natural_abundance_percent": 99.632, "tests_on_radicals": {"with s-like spin": {"all_electron_a_in_HSE06_MHz": 127, "VASP's_error_percent": {"HSE06": 2, "r²SCAN": 13, "PBEsol": 5}}, "with pure p spin": {"all_electron_a_in_HSE06_MHz": 26.2, "VASP's_error_percent": {"HSE06": 6, "r²SCAN": 67, "PBEsol": 22}}, "VASP's_error_in_b_in_HSE06_percent": 3}}, "⁸⁹Y": {"I": "1/2", "γ/2π_MHz/T": -2.095, "natural_abundance_percent": 100.0, "tests_on_radicals": {"with pure d spin": "none", "with s-like spin": {"all_electron_a_in_HSE06_MHz": -782, "VASP's_error_percent": {"HSE06": 3, "r²SCAN": 4, "PBEsol": 3}}, "VASP's_error_in_b_in_HSE06_percent": 8}}, "¹⁷O": {"I": "5/2", "γ/2π_MHz/T": -5.774, "Q_barn": -0.0256, "natural_abundance_percent": 0.038, "tests_on_radicals": {"with s-like spin": {"all_electron_a_in_HSE06_MHz": -275, "VASP's_error_percent": {"HSE06": 3, "r²SCAN": 15, "PBEsol": 6}}, "with pure p spin": {"all_electron_a_in_HSE06_MHz": -58.8, "VASP's_error_percent": {"HSE06": 5, "r²SCAN": 69, "PBEsol": 19}}, "VASP's_error_in_b_in_HSE06_percent": 2}}, "¹⁷⁷Hf": {"I": "7/2", "γ/2π_MHz/T": 1.728, "Q_barn": 3.37, "natural_abundance_percent": 18.6, "tests_on_radicals": {"with pure d spin": "none", "with s-like spin": {"all_electron_a_in_HSE06_MHz": 511, "VASP's_error_percent": {"HSE06": 10, "r²SCAN": 10, "PBEsol": 12}}, "VASP's_error_in_b_in_HSE06_percent": -7}}}, "about_the_shells": "No symmetry was imposed on the runs. The approximate point group has those of the crystal's operations that keep the nearby atoms within 0.07 Å (0.2 Å in a flexible network, if its bonds match), and the main spins and their couplings within 15%, in HSE06 or on a mesh if one was run. Spins and tensors are averaged over it, since the supercell and its k-point often have less symmetry than the defect. Where they split like nuclei by more than that, the group found is too low. A shell is the nuclei of one element that lie about as far from the defect's middle and whose principal values match within about 5% of the largest, by symmetry or by chance. Its values are their mean, and its place, neighbours and axis are those of one of them. Only the defect's own atoms, those with the most spin and the most strongly coupled are given, and none that lies nearly as close to the defect's image in the next cell. The values are for one frozen structure, whose spin can be gathered on fewer atoms than ESR finds. A real centre that hops or tunnels between like distortions shows their average, and one on another of the host's sites may differ.", "approximate_point_group": "C1", "shells": [{"nucleus": "¹⁴N", "count": 1, "role": "the defect's own and the one with the most spin in HSE06", "place_Å": "0.63 -0.58 0.87", "neighbours": "3 Hf at 2.15 to 2.22 Å and 1 Y at 2.45 Å", "spin_on_each_atom": {"HSE06": 0.817, "DD-PBE0": 0.81, "r²SCAN": 0.792, "PBEsol": 0.712}, "spin_in_its_sphere_in_HSE06": {"s": 0.017, "p": 0.514}, "isotropic_a_MHz": {"HSE06": 17.3, "DD-PBE0": 16.5, "r²SCAN": 40.7, "PBEsol": 14.5}, "core's_part_of_a_in_HSE06_MHz": -36.7, "axial_b_MHz": {"HSE06": 36.3, "DD-PBE0": 36.2, "r²SCAN": 36.1, "PBEsol": 31.5}, "principal_values_in_HSE06_MHz": [90.0, -19.4, -18.8], "axis_of_b_in_HSE06": "0.47 -0.47 0.75", "quadrupole_coupling_eQVzz/h_MHz": {"HSE06": 6.12, "DD-PBE0": 6.1, "r²SCAN": 5.9, "PBEsol": 5.37}, "η_in_HSE06": 0.04}, {"nucleus": "⁸⁹Y", "count": 1, "role": "the defect's own", "place_Å": "-0.63 0.58 -0.87", "from_the_nearest_atom_with_the_most_spin_Å": 2.45, "neighbours": "6 O at 2.14 to 2.32 Å and 1 N at 2.45 Å", "spin_on_each_atom": {"HSE06": 0.034, "DD-PBE0": 0.034, "r²SCAN": 0.032, "PBEsol": 0.031}, "spin_in_its_sphere_in_HSE06": {"s": 0.003, "p": 0.028, "d": 0.03, "f": 0.007}, "isotropic_a_MHz": {"HSE06": -17.0, "DD-PBE0": -16.5, "r²SCAN": -16.1, "PBEsol": -9.61}, "axial_b_MHz": {"HSE06": -6.01, "DD-PBE0": -6.03, "r²SCAN": -6.35, "PBEsol": -5.78}, "principal_values_in_HSE06_MHz": [-29.0, -11.1, -11.0], "axis_of_b_in_HSE06": "0.56 -0.43 0.70"}, {"nucleus": "¹⁷O", "count": 1, "place_Å": "0.08 -0.59 3.41", "from_the_nearest_atom_with_the_most_spin_Å": 2.6, "neighbours": "4 Hf at 2.12 to 2.30 Å", "spin_on_each_atom": {"HSE06": 0.029, "DD-PBE0": 0.03, "r²SCAN": 0.034, "PBEsol": 0.043}, "spin_in_its_sphere_in_HSE06": {"s": 0.002, "p": 0.025}, "isotropic_a_MHz": {"HSE06": -13.0, "DD-PBE0": -12.8, "r²SCAN": -14.8, "PBEsol": -11.8}, "core's_part_of_a_in_HSE06_MHz": 4.01, "axial_b_MHz": {"HSE06": -5.24, "DD-PBE0": -5.37, "r²SCAN": -6.02, "PBEsol": -7.02}, "principal_values_in_HSE06_MHz": [-23.5, -7.8, -7.67], "axis_of_b_in_HSE06": "-0.35 0.27 0.90", "quadrupole_coupling_eQVzz/h_MHz": {"HSE06": -0.76, "DD-PBE0": -0.76, "r²SCAN": -0.79, "PBEsol": -0.77}, "η_in_HSE06": 0.83}, {"nucleus": "¹⁷⁷Hf", "count": 1, "place_Å": "1.60 -2.06 -0.46", "from_the_nearest_atom_with_the_most_spin_Å": 2.22, "neighbours": "6 O at 2.06 to 2.24 Å and 1 N at 2.22 Å", "spin_on_each_atom": {"HSE06": -0.007, "DD-PBE0": -0.007, "r²SCAN": -0.008, "PBEsol": -0.006}, "spin_in_its_sphere_in_HSE06": {"s": -0.001, "p": -0.001, "d": -0.008}, "isotropic_a_MHz": {"HSE06": -18.5, "DD-PBE0": -18.2, "r²SCAN": -20.6, "PBEsol": -15.9}, "axial_b_MHz": {"HSE06": -0.92, "DD-PBE0": -0.9, "r²SCAN": -1.03, "PBEsol": -0.72}, "principal_values_in_HSE06_MHz": [-20.4, -18.0, -17.2], "axis_of_b_in_HSE06": "-0.51 0.78 0.35"}, {"nucleus": "¹⁷O", "count": 1, "place_Å": "2.34 -2.71 1.45", "from_the_nearest_atom_with_the_most_spin_Å": 2.79, "neighbours": "3 Hf at 2.04 to 2.15 Å", "spin_on_each_atom": {"HSE06": 0.033, "DD-PBE0": 0.034, "r²SCAN": 0.038, "PBEsol": 0.048}, "spin_in_its_sphere_in_HSE06": {"s": 0.001, "p": 0.028}, "isotropic_a_MHz": {"HSE06": -8.67, "DD-PBE0": -8.4, "r²SCAN": -10.3, "PBEsol": -6.47}, "core's_part_of_a_in_HSE06_MHz": 4.63, "axial_b_MHz": {"HSE06": -5.8, "DD-PBE0": -5.93, "r²SCAN": -6.53, "PBEsol": -7.51}, "principal_values_in_HSE06_MHz": [-20.3, -2.95, -2.81], "axis_of_b_in_HSE06": "-0.64 0.76 -0.01", "quadrupole_coupling_eQVzz/h_MHz": {"HSE06": -0.68, "DD-PBE0": -0.65, "r²SCAN": -0.54, "PBEsol": -0.53}, "η_in_HSE06": 0.6}, {"nucleus": "¹⁷⁷Hf", "count": 1, "place_Å": "1.19 1.02 2.20", "from_the_nearest_atom_with_the_most_spin_Å": 2.15, "neighbours": "6 O at 2.04 to 2.30 Å and 1 N at 2.15 Å", "spin_on_each_atom": {"HSE06": -0.004, "DD-PBE0": -0.004, "r²SCAN": -0.006, "PBEsol": -0.003}, "spin_in_its_sphere_in_HSE06": {"d": -0.005}, "isotropic_a_MHz": {"HSE06": -16.8, "DD-PBE0": -16.4, "r²SCAN": -19.6, "PBEsol": -14.8}, "axial_b_MHz": {"HSE06": 0.91, "DD-PBE0": 0.9, "r²SCAN": 0.83, "PBEsol": 0.82}, "principal_values_in_HSE06_MHz": [-18.6, -16.9, -15.0]}, {"nucleus": "¹⁷O", "count": 1, "place_Å": "-1.80 -1.07 -0.11", "from_the_nearest_atom_with_the_most_spin_Å": 2.67, "neighbours": "2 Hf at 2.00 to 2.08 Å and 1 Y at 2.16 Å", "spin_on_each_atom": {"HSE06": 0.024, "DD-PBE0": 0.025, "r²SCAN": 0.027, "PBEsol": 0.035}, "spin_in_its_sphere_in_HSE06": {"s": 0.001, "p": 0.021}, "isotropic_a_MHz": {"HSE06": -7.25, "DD-PBE0": -7.07, "r²SCAN": -8.3, "PBEsol": -5.92}, "core's_part_of_a_in_HSE06_MHz": 3.33, "axial_b_MHz": {"HSE06": -4.39, "DD-PBE0": -4.49, "r²SCAN": -4.84, "PBEsol": -5.79}, "principal_values_in_HSE06_MHz": [-16.0, -2.93, -2.8], "axis_of_b_in_HSE06": "0.91 -0.02 0.42", "quadrupole_coupling_eQVzz/h_MHz": {"HSE06": -1.05, "DD-PBE0": -1.04, "r²SCAN": -1.01, "PBEsol": -1.06}, "η_in_HSE06": 0.18}, {"nucleus": "¹⁷O", "count": 1, "place_Å": "0.10 2.08 0.62", "from_the_nearest_atom_with_the_most_spin_Å": 2.73, "neighbours": "3 Hf at 2.13 to 2.19 Å and 1 Y at 2.24 Å", "spin_on_each_atom": {"HSE06": 0.021, "DD-PBE0": 0.021, "r²SCAN": 0.023, "PBEsol": 0.028}, "spin_in_its_sphere_in_HSE06": {"s": 0.001, "p": 0.018}, "isotropic_a_MHz": {"HSE06": -6.76, "DD-PBE0": -6.6, "r²SCAN": -7.59, "PBEsol": -5.2}, "core's_part_of_a_in_HSE06_MHz": 2.89, "axial_b_MHz": {"HSE06": -3.88, "DD-PBE0": -3.96, "r²SCAN": -4.26, "PBEsol": -4.82}, "principal_values_in_HSE06_MHz": [-14.5, -3.0, -2.77], "axis_of_b_in_HSE06": "-0.30 0.91 -0.27", "quadrupole_coupling_eQVzz/h_MHz": {"HSE06": 1.43, "DD-PBE0": 1.43, "r²SCAN": 1.46, "PBEsol": 1.4}, "η_in_HSE06": 0.46}], "agreement_between_methods": {"about": "Each is against HSE06. The overlap is 1 − Σ|s − s′|/Σ(|s| + |s′|) over all atoms, and is 1 where their spins are the same. The counts and the mean are over the shells above that have a principal value of 5 MHz or more in HSE06, and the mean is of the changes' sizes, in the principal value whose axis lies nearest to that of HSE06's largest. DD-PBE0 has nearly HSE06's share of exact exchange in this host, so their agreement is little test.", "DD-PBE0": {"overlap_of_the_atoms'_spins": 0.99, "shells_with_the_same_sign_of_a": "8 of 8", "same_strongest_shell": true, "mean_change_in_the_largest_principal_value_percent": 1}, "r²SCAN": {"overlap_of_the_atoms'_spins": 0.97, "shells_with_the_same_sign_of_a": "8 of 8", "same_strongest_shell": true, "mean_change_in_the_largest_principal_value_percent": 13}, "PBEsol": {"overlap_of_the_atoms'_spins": 0.9, "shells_with_the_same_sign_of_a": "8 of 8", "same_strongest_shell": true, "mean_change_in_the_largest_principal_value_percent": 12}}, "host_crystal": {"space_group": "P2_1/c", "primitive_cell_Å": ["5.1136 0.0000 -0.0068", "0.0000 5.1816 0.0000", "-0.8647 0.0000 5.2237"], "supercell_matrix": [[-1, 2, -1], [1, 2, 1], [2, -1, -1]], "nearest_image_Å": 12.4}, "run_times": ["a rough start in PBEsol or PBEsol+U, an HSE06 relaxation, and the couplings in HSE06 and then in the three other methods, in VASP (144 atoms): 6,811 s on 16 vCPUs (AMD EPYC)."]}